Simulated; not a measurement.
{"material": "monolayer GaTe on As(0001)", "family": "contacts to monolayer semiconductors", "design": {"channel": "GaTe", "contact": "As", "face": null}, "system": "monolayer GaTe on As(0001)", "channel": "GaTe", "contact": "As", "contact_structure": "arsenic type", "contact_face": "(0001)", "method": "One unstrained sheet on a slab of the contact, relaxed in r²SCAN+rVV10 by our DFT code, with 0.1 eV of Gaussian smearing, from a structure that the learned potential PET-MAD had chosen and relaxed. The free sheet's HSE06 band edges, with spin–orbit shifts from r²SCAN in VASP, are placed by the electrostatic potential at the sheet's innermost atoms. The values are the cells' weighted mean.", "check_against_measurements": {"summary": "Against published spectra of 18 monolayers on clean conductors (such as those of Bruix et al.), hole barriers were 0.20 eV off (root mean square, and 0.64 at worst), and the change from one channel to another 0.13 eV off, while three monolayer transistors' electron barriers (Xing et al. and Liu et al.) were 0.16 to 0.63 eV under the calculated ones. The change from one contact to another is much less sure: in those spectra it was 0.23 eV off, no better than predicting no change (0.20), and in devices, mostly of thicker flakes that were calculated as one sheet, it was 0.34 eV off against 0.42, a gain that rests on one laboratory's series, with only 5 of 14 large calculated changes measured at half their size or more. One more measured contact gave no result, as its relaxation didn't settle. A later comparison, with one spectrum each of MoSSe, WSSe, PtTe₂, phosphorene, arsenene and PbI₂ (such as that of Sakano et al.), was worse: their hole barriers were 0.38 eV off (0.73 for phosphorene), and a change of channel 0.41 eV, against 0.73 for predicting none. Beyond those, only the dichalcogenides of Mo and W, PtSe₂, InSe and GaSe were compared. The other properties, the metallic compounds and most of the other contacts weren't.", "properties": {"electron barrier": {"bar": "missed, with an error of 0.23 eV in a change of contact in spectra, against 0.20 for predicting no change, though it met the bar in devices and, over all the spectra, for a change of channel", "least_change_taken_as_resolved": "0.45 eV"}, "hole barrier": {"bar": "missed, with an error of 0.23 eV in a change of contact in spectra, against 0.20 for predicting no change, though it met the bar in devices and, over all the spectra, for a change of channel", "least_change_taken_as_resolved": "0.45 eV"}}, "failed": {"a barrier's change between two contacts, against spectra": "an error in a change of 0.23 eV, against a bar of 0.40 and 0.20 for predicting no change, though it beat that against devices"}}, "limits": "This is an ideal, clean and static contact to an undoped sheet, unlike a metal that is evaporated straight onto one. The free sheet's edges are moved rigidly, which leaves out the contact's screening of the gap and the mixing of their states. Barriers read from transistors can be far lower. Only pure Fe, Co and Ni have spin, and no charge density wave is looked for, though a contact's free top layer can relax into one. The sheet can shift one thin slab's work function by up to about 0.3 eV.", "definitions": "The electron barrier is the sheet's conduction edge less the Fermi level, and the hole barrier the Fermi level less its valence edge. The spacing is between the two facing planes of atoms. The work of separation parts the two without letting either relax.", "free_sheet": {"structure": "GaSe type", "lattice_A": [4.064, 4.064], "ionisation_energy_eV": 5.626, "electron_affinity_eV": 3.504}, "values": {"electron_barrier_eV": 0.677, "hole_barrier_eV": 1.445, "work_function_of_slab_underside_eV": 4.338, "vacuum_level_change_on_adding_sheet_eV": -0.157, "rigid_work_of_separation_J_per_m2": 0.213, "spacing_between_outer_planes_A": 3.776}, "cells": [{"contact_thickness": "6 planes", "contact_strains": [-0.0079, -0.0079], "area_A2": 228.84, "weight": 0.5, "values": {"electron_barrier_eV": 0.645, "hole_barrier_eV": 1.477, "work_function_of_slab_underside_eV": 4.329, "vacuum_level_change_on_adding_sheet_eV": -0.177, "rigid_work_of_separation_J_per_m2": 0.219, "spacing_between_outer_planes_A": 3.655}, "largest_force_eV_per_A": 0.03, "structure_from_learned_potential": {"cell_A": [[16.255, 0.0, 0.0], [-8.128, 14.078, 0.0], [0.0, 0.0, 32.477]], "symbols": ["Ga", "Ga", "Te", "Te", "Ga", "Ga", "Te", "Te", "Ga", "Ga", "Te", "Te", "Ga", "Ga", "Te", "Te", "Ga", "Ga", "Te", "Te", "Ga", "Ga", "Te", "Te", "Ga", "Ga", "Te", "Te", "Ga", "Ga", "Te", "Te", "Ga", "Ga", "Te", "Te", "Ga", "Ga", "Te", "Te", "Ga", "Ga", "Te", "Te", "Ga", "Ga", "Te", "Te", "Ga", "Ga", "Te", "Te", "Ga", "Ga", "Te", "Te", "Ga", "Ga", "Te", "Te", "Ga", "Ga", "Te", "Te", "As", "As", "As", "As", "As", "As", "As", "As", "As", "As", "As", "As", "As", "As", "As", "As", "As", "As", "As", "As", "As", "As", "As", "As", "As", "As", "As", "As", "As", "As", "As", "As", "As", "As", "As", "As", "As", "As", "As", "As", "As", "As", "As", "As", "As", "As", "As", "As", "As", "As", "As", "As", "As", "As", "As", "As", "As", "As", "As", "As", "As", "As", "As", "As", "As", "As", "As", "As", "As", "As", "As", "As", "As", "As", "As", "As", "As", "As", "As", "As", "As", "As", "As", "As", "As", "As", "As", "As", "As", "As", "As", "As", "As", "As", "As", "As", "As", "As", "As", "As", "As", "As", "As", "As", "As", "As", "As", "As", "As", "As", "As", "As", "As", "As"], "positions_A": [[8.132, 3.817, 24.196], [8.13, 3.812, 21.77], [8.136, 6.165, 25.466], [8.129, 6.16, 20.516], [6.102, 7.345, 24.203], [6.103, 7.343, 21.779], [6.1, 9.688, 25.477], [6.114, 9.682, 20.494], [4.08, 10.863, 24.186], [4.085, 10.863, 21.76], [4.075, 13.207, 25.459], [4.066, 13.208, 20.484], [2.036, 14.372, 24.193], [2.037, 14.37, 21.768], [2.041, 16.722, 25.459], [2.052, 16.72, 20.517], [12.204, 3.823, 24.196], [12.21, 3.82, 21.771], [12.201, 6.17, 25.462], [12.196, 6.175, 20.51], [10.164, 7.345, 24.197], [10.164, 7.347, 21.771], [10.176, 9.689, 25.47], [10.163, 9.685, 20.488], [8.136, 10.85, 24.206], [8.136, 10.843, 21.782], [8.133, 13.208, 25.454], [8.14, 13.179, 20.514], [6.101, 14.382, 24.18], [6.1, 14.382, 21.75], [6.101, 16.719, 25.472], [6.112, 16.732, 20.489], [16.256, 3.824, 24.208], [16.254, 3.824, 21.785], [16.264, 6.171, 25.474], [16.265, 6.154, 20.495], [14.236, 7.339, 24.192], [14.236, 7.339, 21.766], [14.229, 9.688, 25.457], [14.233, 9.675, 20.482], [12.199, 10.858, 24.178], [12.199, 10.855, 21.748], [12.2, 13.203, 25.454], [12.22, 13.221, 20.513], [10.167, 14.381, 24.189], [10.167, 14.379, 21.765], [10.17, 16.726, 25.461], [10.147, 16.732, 20.509], [20.329, 3.818, 24.186], [20.33, 3.816, 21.756], [20.326, 6.162, 25.463], [20.342, 6.168, 20.496], [18.295, 7.331, 24.188], [18.295, 7.323, 21.763], [18.296, 9.686, 25.442], [18.294, 9.684, 20.524], [16.256, 10.865, 24.186], [16.25, 10.867, 21.761], [16.267, 13.202, 25.475], [16.258, 13.209, 20.488], [14.24, 14.383, 24.205], [14.245, 14.384, 21.782], [14.228, 16.728, 25.472], [14.235, 16.715, 20.488], [-4.732, 12.572, 16.89], [-4.271, 8.873, 16.921], [-1.265, 11.122, 16.903], [1.724, 13.327, 16.905], [-0.86, 7.425, 16.897], [2.142, 9.622, 16.818], [5.138, 11.835, 16.918], [-0.416, 3.706, 16.915], [2.548, 5.925, 16.903], [5.555, 8.128, 16.902], [8.543, 10.378, 16.92], [0.006, 0.03, 16.886], [3.024, 2.201, 16.892], [5.996, 4.457, 16.908], [9.018, 6.672, 16.87], [6.418, 0.726, 16.913], [9.383, 2.982, 16.863], [12.402, 5.147, 16.873], [12.818, 1.474, 16.926], [0.874, 1.996, 15.577], [-6.867, 12.345, 15.579], [4.291, 0.468, 15.58], [7.242, 2.712, 15.578], [-3.416, 10.85, 15.602], [-0.416, 13.094, 15.591], [10.693, 1.232, 15.591], [-2.996, 7.153, 15.589], [-0.022, 9.39, 15.546], [3.019, 11.625, 15.559], [5.978, 13.829, 15.605], [13.705, 3.426, 15.588], [0.417, 5.682, 15.591], [3.435, 7.871, 15.551], [6.417, 10.114, 15.601], [3.856, 4.202, 15.596], [6.856, 6.422, 15.582], [9.852, 8.67, 15.59], [10.273, 4.938, 15.532], [2.139, 0.247, 12.682], [-5.561, 10.62, 12.682], [-2.567, 12.843, 12.682], [8.556, 0.988, 12.682], [-2.139, 9.138, 12.682], [0.856, 11.361, 12.682], [3.85, 13.584, 12.682], [-1.711, 5.434, 12.682], [1.283, 7.656, 12.682], [4.278, 9.879, 12.682], [7.272, 12.102, 12.682], [14.972, 1.729, 12.682], [1.711, 3.952, 12.682], [4.706, 6.174, 12.682], [7.7, 8.397, 12.682], [5.133, 2.47, 12.682], [8.128, 4.692, 12.682], [11.122, 6.915, 12.682], [11.55, 3.211, 12.682], [-0.428, 3.705, 11.369], [16.255, 0.0, 11.369], [2.994, 2.223, 11.369], [5.989, 4.446, 11.369], [-4.706, 12.596, 11.369], [6.417, 0.741, 11.369], [9.411, 2.964, 11.369], [-4.278, 8.891, 11.369], [-1.283, 11.114, 11.369], [1.711, 13.337, 11.369], [12.833, 1.482, 11.369], [12.405, 5.186, 11.369], [-0.856, 7.409, 11.369], [2.139, 9.632, 11.369], [5.133, 11.855, 11.369], [2.567, 5.927, 11.369], [5.561, 8.15, 11.369], [8.556, 10.373, 11.369], [8.983, 6.668, 11.369], [0.856, 1.976, 8.319], [-6.844, 12.349, 8.319], [4.278, 0.494, 8.319], [7.272, 2.717, 8.319], [-3.422, 10.867, 8.319], [-0.428, 13.09, 8.319], [10.694, 1.235, 8.319], [-2.994, 7.162, 8.319], [0.0, 9.385, 8.319], [2.994, 11.608, 8.319], [5.989, 13.831, 8.319], [13.689, 3.458, 8.319], [0.428, 5.68, 8.319], [3.422, 7.903, 8.319], [6.417, 10.126, 8.319], [3.85, 4.199, 8.319], [6.844, 6.421, 8.319], [9.839, 8.644, 8.319], [10.267, 4.94, 8.319], [-1.711, 5.434, 7.0], [14.972, 1.729, 7.0], [1.711, 3.952, 7.0], [4.706, 6.174, 7.0], [2.139, 0.247, 7.0], [5.133, 2.47, 7.0], [8.128, 4.692, 7.0], [-5.561, 10.62, 7.0], [-2.567, 12.843, 7.0], [8.556, 0.988, 7.0], [11.55, 3.211, 7.0], [11.122, 6.915, 7.0], [-2.139, 9.138, 7.0], [0.856, 11.361, 7.0], [3.85, 13.584, 7.0], [1.283, 7.656, 7.0], [4.278, 9.879, 7.0], [7.272, 12.102, 7.0], [7.7, 8.397, 7.0]]}, "structure_after_dft": {"cell_A": [[16.255, 0.0, 0.0], [-8.128, 14.078, 0.0], [0.0, 0.0, 32.477]], "symbols": ["Ga", "Ga", "Te", "Te", "Ga", "Ga", "Te", "Te", "Ga", "Ga", "Te", "Te", "Ga", "Ga", "Te", "Te", "Ga", "Ga", "Te", "Te", "Ga", "Ga", "Te", "Te", "Ga", "Ga", "Te", "Te", "Ga", "Ga", "Te", "Te", "Ga", "Ga", "Te", "Te", "Ga", "Ga", "Te", "Te", "Ga", "Ga", "Te", "Te", "Ga", "Ga", "Te", "Te", "Ga", "Ga", "Te", "Te", "Ga", "Ga", "Te", "Te", "Ga", "Ga", "Te", "Te", "Ga", "Ga", "Te", "Te", "As", "As", "As", "As", "As", "As", "As", "As", "As", "As", "As", "As", "As", "As", "As", "As", "As", "As", "As", "As", "As", "As", "As", "As", "As", "As", "As", "As", "As", "As", "As", "As", "As", "As", "As", "As", "As", "As", "As", "As", "As", "As", "As", "As", "As", "As", "As", "As", "As", "As", "As", "As", "As", "As", "As", "As", "As", "As", "As", "As", "As", "As", "As", "As", "As", "As", "As", "As", "As", "As", "As", "As", "As", "As", "As", "As", "As", "As", "As", "As", "As", "As", "As", "As", "As", "As", "As", "As", "As", "As", "As", "As", "As", "As", "As", "As", "As", "As", "As", "As", "As", "As", "As", "As", "As", "As", "As", "As", "As", "As", "As", "As", "As", "As"], "positions_A": [[8.13, 3.813, 23.83], [8.127, 3.811, 21.404], [8.132, 6.164, 25.084], [8.122, 6.16, 20.154], [6.098, 7.346, 23.832], [6.095, 7.35, 21.405], [6.102, 9.684, 25.107], [6.109, 9.69, 20.124], [4.085, 10.865, 23.829], [4.09, 10.869, 21.403], [4.073, 13.207, 25.094], [4.063, 13.207, 20.12], [2.035, 14.365, 23.83], [2.033, 14.36, 21.402], [2.042, 16.72, 25.078], [2.052, 16.718, 20.165], [12.209, 3.82, 23.832], [12.214, 3.822, 21.407], [12.199, 6.17, 25.083], [12.195, 6.178, 20.156], [10.162, 7.345, 23.831], [10.158, 7.348, 21.405], [10.172, 9.685, 25.101], [10.163, 9.685, 20.123], [8.136, 10.845, 23.839], [8.137, 10.839, 21.414], [8.13, 13.203, 25.078], [8.135, 13.183, 20.16], [6.097, 14.381, 23.82], [6.093, 14.382, 21.389], [6.103, 16.717, 25.101], [6.108, 16.73, 20.123], [16.255, 3.821, 23.84], [16.251, 3.822, 21.414], [16.262, 6.165, 25.104], [16.266, 6.153, 20.128], [14.239, 7.339, 23.829], [14.242, 7.34, 21.401], [14.226, 9.683, 25.094], [14.23, 9.678, 20.126], [12.198, 10.852, 23.822], [12.197, 10.851, 21.392], [12.2, 13.201, 25.079], [12.211, 13.22, 20.163], [10.165, 14.38, 23.83], [10.163, 14.382, 21.406], [10.17, 16.727, 25.085], [10.148, 16.732, 20.148], [20.33, 3.819, 23.82], [20.332, 3.82, 21.389], [20.329, 6.16, 25.092], [20.335, 6.17, 20.128], [18.294, 7.322, 23.83], [18.294, 7.317, 21.405], [18.294, 9.685, 25.064], [18.289, 9.687, 20.193], [16.247, 10.868, 23.833], [16.239, 10.872, 21.408], [16.264, 13.204, 25.11], [16.252, 13.206, 20.122], [14.242, 14.383, 23.84], [14.246, 14.387, 21.415], [14.226, 16.727, 25.099], [14.233, 16.716, 20.122], [-4.726, 12.585, 16.47], [-4.276, 8.885, 16.505], [-1.266, 11.124, 16.49], [1.717, 13.336, 16.495], [-0.86, 7.424, 16.488], [2.142, 9.628, 16.437], [5.138, 11.838, 16.502], [-0.418, 3.709, 16.496], [2.545, 5.932, 16.494], [5.557, 8.138, 16.491], [8.542, 10.383, 16.497], [0.009, 0.026, 16.472], [3.01, 2.203, 16.477], [5.995, 4.455, 16.504], [9.009, 6.677, 16.473], [6.413, 0.729, 16.496], [9.388, 2.98, 16.465], [12.403, 5.158, 16.474], [12.822, 1.484, 16.507], [0.866, 1.993, 15.168], [-6.864, 12.349, 15.168], [4.285, 0.476, 15.17], [7.247, 2.715, 15.182], [-3.416, 10.857, 15.195], [-0.418, 13.095, 15.185], [10.69, 1.238, 15.19], [-3.0, 7.156, 15.192], [-0.011, 9.391, 15.159], [3.007, 11.62, 15.171], [5.979, 13.83, 15.202], [13.7, 3.439, 15.186], [0.416, 5.687, 15.185], [3.427, 7.884, 15.163], [6.412, 10.116, 15.189], [3.852, 4.205, 15.202], [6.854, 6.421, 15.189], [9.845, 8.664, 15.187], [10.269, 4.941, 15.152], [2.139, 0.247, 12.846], [-5.561, 10.62, 12.846], [-2.567, 12.843, 12.846], [8.556, 0.988, 12.846], [-2.139, 9.138, 12.846], [0.856, 11.361, 12.846], [3.85, 13.584, 12.846], [-1.711, 5.434, 12.846], [1.283, 7.656, 12.846], [4.278, 9.879, 12.846], [7.272, 12.102, 12.846], [14.972, 1.729, 12.846], [1.711, 3.952, 12.846], [4.706, 6.174, 12.846], [7.7, 8.397, 12.846], [5.133, 2.47, 12.846], [8.128, 4.692, 12.846], [11.122, 6.915, 12.846], [11.55, 3.211, 12.846], [-0.428, 3.705, 11.559], [16.255, 0.0, 11.559], [2.994, 2.223, 11.559], [5.989, 4.446, 11.559], [-4.706, 12.596, 11.559], [6.417, 0.741, 11.559], [9.411, 2.964, 11.559], [-4.278, 8.891, 11.559], [-1.283, 11.114, 11.559], [1.711, 13.337, 11.559], [12.833, 1.482, 11.559], [12.405, 5.186, 11.559], [-0.856, 7.409, 11.559], [2.139, 9.632, 11.559], [5.133, 11.855, 11.559], [2.567, 5.927, 11.559], [5.561, 8.15, 11.559], [8.556, 10.373, 11.559], [8.983, 6.668, 11.559], [0.856, 1.976, 9.159], [-6.844, 12.349, 9.159], [4.278, 0.494, 9.159], [7.272, 2.717, 9.159], [-3.422, 10.867, 9.159], [-0.428, 13.09, 9.159], [10.694, 1.235, 9.159], [-2.994, 7.162, 9.159], [0.0, 9.385, 9.159], [2.994, 11.608, 9.159], [5.989, 13.831, 9.159], [13.689, 3.458, 9.159], [0.428, 5.68, 9.159], [3.422, 7.903, 9.159], [6.417, 10.126, 9.159], [3.85, 4.199, 9.159], [6.844, 6.421, 9.159], [9.839, 8.644, 9.159], [10.267, 4.94, 9.159], [-1.711, 5.434, 7.853], [14.972, 1.729, 7.853], [1.711, 3.952, 7.853], [4.706, 6.174, 7.853], [2.139, 0.247, 7.853], [5.133, 2.47, 7.853], [8.128, 4.692, 7.853], [-5.561, 10.62, 7.853], [-2.567, 12.843, 7.853], [8.556, 0.988, 7.853], [11.55, 3.211, 7.853], [11.122, 6.915, 7.853], [-2.139, 9.138, 7.853], [0.856, 11.361, 7.853], [3.85, 13.584, 7.853], [1.283, 7.656, 7.853], [4.278, 9.879, 7.853], [7.272, 12.102, 7.853], [7.7, 8.397, 7.853]]}}, {"contact_thickness": "8 planes", "contact_strains": [-0.0079, -0.0079], "area_A2": 228.84, "weight": 0.5, "values": {"electron_barrier_eV": 0.709, "hole_barrier_eV": 1.414, "work_function_of_slab_underside_eV": 4.346, "vacuum_level_change_on_adding_sheet_eV": -0.136, "rigid_work_of_separation_J_per_m2": 0.208, "spacing_between_outer_planes_A": 3.897}, "largest_force_eV_per_A": 0.036, "structure_from_learned_potential": {"cell_A": [[16.255, 0.0, 0.0], [-8.128, 14.078, 0.0], [0.0, 0.0, 36.786]], "symbols": ["Ga", "Ga", "Te", "Te", "Ga", "Ga", "Te", "Te", "Ga", "Ga", "Te", "Te", "Ga", "Ga", "Te", "Te", "Ga", "Ga", "Te", "Te", "Ga", "Ga", "Te", "Te", "Ga", "Ga", "Te", "Te", "Ga", "Ga", "Te", "Te", "Ga", "Ga", "Te", "Te", "Ga", "Ga", "Te", "Te", "Ga", "Ga", "Te", "Te", "Ga", "Ga", "Te", "Te", "Ga", "Ga", "Te", "Te", "Ga", "Ga", "Te", "Te", "Ga", "Ga", "Te", "Te", "Ga", "Ga", "Te", "Te", "As", "As", "As", "As", "As", "As", "As", "As", "As", "As", "As", "As", "As", "As", "As", "As", "As", "As", "As", "As", "As", "As", "As", "As", "As", "As", "As", "As", "As", "As", "As", "As", "As", "As", "As", "As", "As", "As", "As", "As", "As", "As", "As", "As", "As", "As", "As", "As", "As", "As", "As", "As", "As", "As", "As", "As", "As", "As", "As", "As", "As", "As", "As", "As", "As", "As", "As", "As", "As", "As", "As", "As", "As", "As", "As", "As", "As", "As", "As", "As", "As", "As", "As", "As", "As", "As", "As", "As", "As", "As", "As", "As", "As", "As", "As", "As", "As", "As", "As", "As", "As", "As", "As", "As", "As", "As", "As", "As", "As", "As", "As", "As", "As", "As", "As", "As", "As", "As", "As", "As", "As", "As", "As", "As", "As", "As", "As", "As", "As", "As", "As", "As", "As", "As", "As", "As", "As", "As", "As", "As", "As", "As", "As", "As", "As", "As", "As", "As", "As", "As", "As", "As"], "positions_A": [[1.398, 13.02, 28.51], [1.403, 13.018, 26.088], [1.388, 15.368, 29.772], [1.398, 15.347, 24.791], [-0.636, 16.539, 28.483], [-0.634, 16.536, 26.052], [-0.638, 18.876, 29.773], [-0.628, 18.888, 24.786], [-2.669, 20.046, 28.5], [-2.666, 20.04, 26.074], [-2.67, 22.402, 29.754], [-2.673, 22.406, 24.844], [-4.715, 23.582, 28.507], [-4.718, 23.579, 26.082], [-4.701, 25.924, 29.786], [-4.707, 25.918, 24.804], [5.456, 13.008, 28.501], [5.462, 13.0, 26.074], [5.459, 15.36, 29.759], [5.478, 15.35, 24.82], [3.421, 16.529, 28.494], [3.426, 16.519, 26.067], [3.426, 18.879, 29.76], [3.415, 18.87, 24.817], [1.388, 20.059, 28.503], [1.388, 20.053, 26.078], [1.392, 22.398, 29.786], [1.401, 22.398, 24.803], [-0.628, 23.58, 28.502], [-0.624, 23.579, 26.077], [-0.635, 25.923, 29.775], [-0.638, 25.916, 24.788], [9.516, 13.018, 28.49], [9.52, 13.012, 26.06], [9.522, 15.356, 29.779], [9.533, 15.361, 24.796], [7.499, 16.535, 28.5], [7.505, 16.532, 26.074], [7.489, 18.882, 29.767], [7.493, 18.885, 24.811], [5.457, 20.058, 28.494], [5.456, 20.054, 26.068], [5.464, 22.399, 29.775], [5.457, 22.396, 24.792], [3.425, 23.561, 28.51], [3.429, 23.554, 26.087], [3.423, 25.92, 29.758], [3.433, 25.891, 24.821], [13.586, 13.018, 28.496], [13.589, 13.013, 26.071], [13.592, 15.365, 29.764], [13.57, 15.364, 24.808], [11.548, 16.536, 28.51], [11.55, 16.531, 26.088], [11.552, 18.883, 29.778], [11.559, 18.867, 24.809], [9.523, 20.055, 28.501], [9.527, 20.051, 26.075], [9.514, 22.4, 29.773], [9.526, 22.387, 24.795], [7.488, 23.57, 28.487], [7.49, 23.567, 26.057], [7.489, 25.915, 29.762], [7.509, 25.929, 24.815], [-4.697, 12.625, 21.182], [-4.292, 8.9, 21.219], [-1.308, 11.094, 21.194], [1.708, 13.328, 21.22], [-0.852, 7.397, 21.237], [2.159, 9.644, 21.216], [5.141, 11.843, 21.23], [-0.431, 3.666, 21.198], [2.56, 5.943, 21.212], [5.564, 8.134, 21.15], [8.559, 10.354, 21.235], [-0.01, -0.001, 21.251], [3.009, 2.224, 21.218], [5.969, 4.436, 21.211], [8.984, 6.653, 21.218], [6.441, 0.717, 21.185], [9.416, 2.978, 21.212], [12.439, 5.191, 21.181], [12.8, 1.501, 21.185], [0.868, 1.949, 19.906], [-6.864, 12.35, 19.921], [4.29, 0.516, 19.87], [7.278, 2.721, 19.896], [-3.441, 10.863, 19.876], [-0.413, 13.065, 19.879], [10.668, 1.233, 19.886], [-2.98, 7.187, 19.899], [0.009, 9.368, 19.915], [3.007, 11.616, 19.904], [5.989, 13.828, 19.922], [13.697, 3.454, 19.853], [0.422, 5.673, 19.91], [3.406, 7.908, 19.866], [6.435, 10.14, 19.885], [3.837, 4.204, 19.897], [6.859, 6.391, 19.877], [9.834, 8.637, 19.907], [10.277, 4.946, 19.892], [2.139, 0.247, 16.963], [-5.561, 10.62, 16.963], [-2.567, 12.843, 16.963], [8.556, 0.988, 16.963], [-2.139, 9.138, 16.963], [0.856, 11.361, 16.963], [3.85, 13.584, 16.963], [-1.711, 5.434, 16.963], [1.283, 7.656, 16.963], [4.278, 9.879, 16.963], [7.272, 12.102, 16.963], [14.972, 1.729, 16.963], [1.711, 3.952, 16.963], [4.706, 6.174, 16.963], [7.7, 8.397, 16.963], [5.133, 2.47, 16.963], [8.128, 4.692, 16.963], [11.122, 6.915, 16.963], [11.55, 3.211, 16.963], [-0.428, 3.705, 15.65], [16.255, 0.0, 15.65], [2.994, 2.223, 15.65], [5.989, 4.446, 15.65], [-4.706, 12.596, 15.65], [6.417, 0.741, 15.65], [9.411, 2.964, 15.65], [-4.278, 8.891, 15.65], [-1.283, 11.114, 15.65], [1.711, 13.337, 15.65], [12.833, 1.482, 15.65], [12.405, 5.186, 15.65], [-0.856, 7.409, 15.65], [2.139, 9.632, 15.65], [5.133, 11.855, 15.65], [2.567, 5.927, 15.65], [5.561, 8.15, 15.65], [8.556, 10.373, 15.65], [8.983, 6.668, 15.65], [0.856, 1.976, 12.737], [-6.844, 12.349, 12.737], [4.278, 0.494, 12.737], [7.272, 2.717, 12.737], [-3.422, 10.867, 12.737], [-0.428, 13.09, 12.737], [10.694, 1.235, 12.737], [-2.994, 7.162, 12.737], [0.0, 9.385, 12.737], [2.994, 11.608, 12.737], [5.989, 13.831, 12.737], [13.689, 3.458, 12.737], [0.428, 5.68, 12.737], [3.422, 7.903, 12.737], [6.417, 10.126, 12.737], [3.85, 4.199, 12.737], [6.844, 6.421, 12.737], [9.839, 8.644, 12.737], [10.267, 4.94, 12.737], [-1.711, 5.434, 11.424], [14.972, 1.729, 11.424], [1.711, 3.952, 11.424], [4.706, 6.174, 11.424], [2.139, 0.247, 11.424], [5.133, 2.47, 11.424], [8.128, 4.692, 11.424], [-5.561, 10.62, 11.424], [-2.567, 12.843, 11.424], [8.556, 0.988, 11.424], [11.55, 3.211, 11.424], [11.122, 6.915, 11.424], [-2.139, 9.138, 11.424], [0.856, 11.361, 11.424], [3.85, 13.584, 11.424], [1.283, 7.656, 11.424], [4.278, 9.879, 11.424], [7.272, 12.102, 11.424], [7.7, 8.397, 11.424], [-0.428, 3.705, 8.319], [16.255, 0.0, 8.319], [2.994, 2.223, 8.319], [5.989, 4.446, 8.319], [-4.706, 12.596, 8.319], [6.417, 0.741, 8.319], [9.411, 2.964, 8.319], [-4.278, 8.891, 8.319], [-1.283, 11.114, 8.319], [1.711, 13.337, 8.319], [12.833, 1.482, 8.319], [12.405, 5.186, 8.319], [-0.856, 7.409, 8.319], [2.139, 9.632, 8.319], [5.133, 11.855, 8.319], [2.567, 5.927, 8.319], [5.561, 8.15, 8.319], [8.556, 10.373, 8.319], [8.983, 6.668, 8.319], [-2.994, 7.162, 7.0], [13.689, 3.458, 7.0], [0.428, 5.68, 7.0], [3.422, 7.903, 7.0], [0.856, 1.976, 7.0], [3.85, 4.199, 7.0], [6.844, 6.421, 7.0], [-6.844, 12.349, 7.0], [4.278, 0.494, 7.0], [7.272, 2.717, 7.0], [10.267, 4.94, 7.0], [9.839, 8.644, 7.0], [-3.422, 10.867, 7.0], [-0.428, 13.09, 7.0], [10.694, 1.235, 7.0], [0.0, 9.385, 7.0], [2.994, 11.608, 7.0], [5.989, 13.831, 7.0], [6.417, 10.126, 7.0]]}, "structure_after_dft": {"cell_A": [[16.255, 0.0, 0.0], [-8.128, 14.078, 0.0], [0.0, 0.0, 36.786]], "symbols": ["Ga", "Ga", "Te", "Te", "Ga", "Ga", "Te", "Te", "Ga", "Ga", "Te", "Te", "Ga", "Ga", "Te", "Te", "Ga", "Ga", "Te", "Te", "Ga", "Ga", "Te", "Te", "Ga", "Ga", "Te", "Te", "Ga", "Ga", "Te", "Te", "Ga", "Ga", "Te", "Te", "Ga", "Ga", "Te", "Te", "Ga", "Ga", "Te", "Te", "Ga", "Ga", "Te", "Te", "Ga", "Ga", "Te", "Te", "Ga", "Ga", "Te", "Te", "Ga", "Ga", "Te", "Te", "Ga", "Ga", "Te", "Te", "As", "As", "As", "As", "As", "As", "As", "As", "As", "As", "As", "As", "As", "As", "As", "As", "As", "As", "As", "As", "As", "As", "As", "As", "As", "As", "As", "As", "As", "As", "As", "As", "As", "As", "As", "As", "As", "As", "As", "As", "As", "As", "As", "As", "As", "As", "As", "As", "As", "As", "As", "As", "As", "As", "As", "As", "As", "As", "As", "As", "As", "As", "As", "As", "As", "As", "As", "As", "As", "As", "As", "As", "As", "As", "As", "As", "As", "As", "As", "As", "As", "As", "As", "As", "As", "As", "As", "As", "As", "As", "As", "As", "As", "As", "As", "As", "As", "As", "As", "As", "As", "As", "As", "As", "As", "As", "As", "As", "As", "As", "As", "As", "As", "As", "As", "As", "As", "As", "As", "As", "As", "As", "As", "As", "As", "As", "As", "As", "As", "As", "As", "As", "As", "As", "As", "As", "As", "As", "As", "As", "As", "As", "As", "As", "As", "As", "As", "As", "As", "As", "As", "As"], "positions_A": [[1.401, 13.014, 28.231], [1.403, 13.015, 25.803], [1.393, 15.36, 29.49], [1.397, 15.352, 24.522], [-0.634, 16.532, 28.219], [-0.634, 16.532, 25.787], [-0.636, 18.875, 29.487], [-0.631, 18.881, 24.523], [-2.667, 20.045, 28.224], [-2.666, 20.045, 25.795], [-2.668, 22.398, 29.474], [-2.67, 22.404, 24.549], [-4.707, 23.575, 28.225], [-4.71, 23.577, 25.797], [-4.698, 25.916, 29.495], [-4.705, 25.918, 24.519], [5.459, 13.005, 28.224], [5.459, 13.002, 25.794], [5.462, 15.356, 29.479], [5.466, 15.354, 24.541], [3.425, 16.528, 28.225], [3.424, 16.526, 25.796], [3.427, 18.876, 29.482], [3.421, 18.875, 24.539], [1.393, 20.055, 28.227], [1.392, 20.056, 25.798], [1.395, 22.397, 29.495], [1.399, 22.398, 24.521], [-0.629, 23.574, 28.224], [-0.626, 23.576, 25.795], [-0.635, 25.918, 29.488], [-0.637, 25.918, 24.517], [9.52, 13.015, 28.221], [9.519, 13.016, 25.79], [9.523, 15.356, 29.493], [9.525, 15.362, 24.521], [7.497, 16.532, 28.225], [7.498, 16.533, 25.797], [7.492, 18.88, 29.483], [7.49, 18.883, 24.533], [5.458, 20.054, 28.225], [5.458, 20.054, 25.796], [5.463, 22.397, 29.491], [5.458, 22.396, 24.521], [3.428, 23.562, 28.23], [3.429, 23.559, 25.802], [3.426, 25.916, 29.478], [3.43, 25.906, 24.546], [13.589, 13.014, 28.226], [13.59, 13.014, 25.798], [13.589, 15.361, 29.484], [13.577, 15.362, 24.534], [11.551, 16.531, 28.23], [11.55, 16.531, 25.803], [11.556, 18.878, 29.49], [11.558, 18.871, 24.529], [9.527, 20.05, 28.224], [9.527, 20.051, 25.795], [9.521, 22.396, 29.487], [9.523, 22.393, 24.522], [7.491, 23.568, 28.22], [7.491, 23.567, 25.789], [7.493, 25.914, 29.483], [7.5, 25.924, 24.538], [-4.7, 12.607, 20.618], [-4.284, 8.897, 20.637], [-1.295, 11.108, 20.62], [1.707, 13.335, 20.646], [-0.854, 7.406, 20.645], [2.149, 9.636, 20.642], [5.14, 11.852, 20.649], [-0.429, 3.69, 20.622], [2.562, 5.935, 20.628], [5.562, 8.145, 20.603], [8.556, 10.365, 20.642], [-0.003, 0.002, 20.648], [3.001, 2.226, 20.648], [5.978, 4.448, 20.638], [8.982, 6.663, 20.638], [6.424, 0.73, 20.626], [9.415, 2.97, 20.64], [12.42, 5.189, 20.617], [12.821, 1.491, 20.615], [0.866, 1.965, 19.327], [-6.852, 12.349, 19.333], [4.283, 0.507, 19.315], [7.273, 2.721, 19.332], [-3.432, 10.865, 19.307], [-0.422, 13.08, 19.315], [10.678, 1.234, 19.32], [-2.989, 7.175, 19.323], [0.006, 9.379, 19.331], [3.001, 11.613, 19.339], [5.989, 13.828, 19.33], [13.692, 3.456, 19.297], [0.422, 5.678, 19.324], [3.414, 7.908, 19.306], [6.423, 10.134, 19.318], [3.843, 4.199, 19.325], [6.85, 6.409, 19.31], [9.835, 8.639, 19.328], [10.27, 4.941, 19.322], [2.139, 0.247, 16.81], [-5.561, 10.62, 16.81], [-2.567, 12.843, 16.81], [8.556, 0.988, 16.81], [-2.139, 9.138, 16.81], [0.856, 11.361, 16.81], [3.85, 13.584, 16.81], [-1.711, 5.434, 16.81], [1.283, 7.656, 16.81], [4.278, 9.879, 16.81], [7.272, 12.102, 16.81], [14.972, 1.729, 16.81], [1.711, 3.952, 16.81], [4.706, 6.174, 16.81], [7.7, 8.397, 16.81], [5.133, 2.47, 16.81], [8.128, 4.692, 16.81], [11.122, 6.915, 16.81], [11.55, 3.211, 16.81], [-0.428, 3.705, 15.515], [16.255, 0.0, 15.515], [2.994, 2.223, 15.515], [5.989, 4.446, 15.515], [-4.706, 12.596, 15.515], [6.417, 0.741, 15.515], [9.411, 2.964, 15.515], [-4.278, 8.891, 15.515], [-1.283, 11.114, 15.515], [1.711, 13.337, 15.515], [12.833, 1.482, 15.515], [12.405, 5.186, 15.515], [-0.856, 7.409, 15.515], [2.139, 9.632, 15.515], [5.133, 11.855, 15.515], [2.567, 5.927, 15.515], [5.561, 8.15, 15.515], [8.556, 10.373, 15.515], [8.983, 6.668, 15.515], [0.856, 1.976, 12.965], [-6.844, 12.349, 12.965], [4.278, 0.494, 12.965], [7.272, 2.717, 12.965], [-3.422, 10.867, 12.965], [-0.428, 13.09, 12.965], [10.694, 1.235, 12.965], [-2.994, 7.162, 12.965], [0.0, 9.385, 12.965], [2.994, 11.608, 12.965], [5.989, 13.831, 12.965], [13.689, 3.458, 12.965], [0.428, 5.68, 12.965], [3.422, 7.903, 12.965], [6.417, 10.126, 12.965], [3.85, 4.199, 12.965], [6.844, 6.421, 12.965], [9.839, 8.644, 12.965], [10.267, 4.94, 12.965], [-1.711, 5.434, 11.674], [14.972, 1.729, 11.674], [1.711, 3.952, 11.674], [4.706, 6.174, 11.674], [2.139, 0.247, 11.674], [5.133, 2.47, 11.674], [8.128, 4.692, 11.674], [-5.561, 10.62, 11.674], [-2.567, 12.843, 11.674], [8.556, 0.988, 11.674], [11.55, 3.211, 11.674], [11.122, 6.915, 11.674], [-2.139, 9.138, 11.674], [0.856, 11.361, 11.674], [3.85, 13.584, 11.674], [1.283, 7.656, 11.674], [4.278, 9.879, 11.674], [7.272, 12.102, 11.674], [7.7, 8.397, 11.674], [-0.428, 3.705, 9.267], [16.255, 0.0, 9.267], [2.994, 2.223, 9.267], [5.989, 4.446, 9.267], [-4.706, 12.596, 9.267], [6.417, 0.741, 9.267], [9.411, 2.964, 9.267], [-4.278, 8.891, 9.267], [-1.283, 11.114, 9.267], [1.711, 13.337, 9.267], [12.833, 1.482, 9.267], [12.405, 5.186, 9.267], [-0.856, 7.409, 9.267], [2.139, 9.632, 9.267], [5.133, 11.855, 9.267], [2.567, 5.927, 9.267], [5.561, 8.15, 9.267], [8.556, 10.373, 9.267], [8.983, 6.668, 9.267], [-2.994, 7.162, 7.961], [13.689, 3.458, 7.961], [0.428, 5.68, 7.961], [3.422, 7.903, 7.961], [0.856, 1.976, 7.961], [3.85, 4.199, 7.961], [6.844, 6.421, 7.961], [-6.844, 12.349, 7.961], [4.278, 0.494, 7.961], [7.272, 2.717, 7.961], [10.267, 4.94, 7.961], [9.839, 8.644, 7.961], [-3.422, 10.867, 7.961], [-0.428, 13.09, 7.961], [10.694, 1.235, 7.961], [0.0, 9.385, 7.961], [2.994, 11.608, 7.961], [5.989, 13.831, 7.961], [6.417, 10.126, 7.961]]}}], "run_times": ["starting structure from the learned potential PET-MAD, 2 runs (178 to 216 atoms): 81 to 93 s each on 16 vCPUs (AMD EPYC, Intel Xeon).", "r²SCAN+rVV10 relaxation in our DFT code, 5 runs (178 to 216 atoms): 5,013 to 6,190 s each on 60 vCPUs (AMD EPYC, Intel Xeon).", "r²SCAN+rVV10 single point in our DFT code, 2 runs (178 to 216 atoms): 535 to 712 s each on 60 vCPUs (AMD EPYC, Intel Xeon).", "r²SCAN+rVV10 single points on the whole and its two parts in our DFT code, 2 runs (178 to 216 atoms): 441 to 936 s each on 60 vCPUs (AMD EPYC, Intel Xeon)."]}